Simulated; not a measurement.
{"formula": "Ca2AgTaO6", "space_group": "P2_1/m", "property": "orbital make-up of the electronic states", "method": {"name": "r²SCAN, with Löwdin's projections of the states", "program": "our DFT code", "known_error": "In our tests on 61 crystals, our DFT code and VASP agreed within 0.05 eV on a centre and 1 point on a share nine times in ten, but another choice of orbitals often changes a share by 10 to 60% of itself, and typically moves a centre by 0.1 eV, or by 0.3 for an early metal's d and 0.7 for a metal's p."}, "notes": ["Our DFT code projects the states on free atoms' orbitals, made orthogonal by Löwdin's method, and our own script averages over energy, so counts and shares are approximate.", "A shell's centre is the mean energy of the middle 80% of its filled states, over all its element's atoms, and its marks are the means around their 10% and 90% points. Its count includes its share of the bonds, so a formally empty shell has one too.", "What a shell has below the lowest energy that is counted, as in the 2s bands of N, O and F, is left out, so its count can be short.", "Energies are from the valence-band top, and states are counted down to −12 eV. A shell may have gaps between its marks, so its centre is a mean and needn't be a level. Weight in a distant band can pull a mark far out, and the centre too.", "The shares of the highest filled and the lowest empty state are means over any states that are degenerate with them. Those within 0.3 eV can differ, since a flatter band nearby can outweigh that state.", "The rest of the states lies in shells that aren't named, such as most elements' outer s, or in no orbital, as between the atoms. Most metals' empty p shells aren't projected on, so their neighbours' counts and shares take in part of that weight.", "The empty d shell of Ca is projected on for the shares, and not for the counts.", "The d shell of Ca is wide enough to take in part of the neighbours' states, so its weight in the filled states can be too high.", "These states are calculated without spin–orbit coupling, which would split Ta 5d.", "The remaining notes are on the crystal's structure and ground state.", "In our tests on oxides and fluorides of Cu or Ag that is beyond divalent, the gap in r²SCAN was typically 45 to 65% narrower than HSE06's, which may itself be too wide."], "values": {"filled_shells": {"Ag 4d": {"electrons_per_atom": 9.1, "centre_eV": -3.86, "lower_mark_eV": -5.6, "upper_mark_eV": -1.2}, "Ta 5d": {"electrons_per_atom": 2.4, "centre_eV": -3.51, "lower_mark_eV": -5.2, "upper_mark_eV": -1.6}, "O 2p": {"electrons_per_atom": 5.1, "centre_eV": -2.02, "lower_mark_eV": -4.6, "upper_mark_eV": -0.4}}, "shares_within_0.3_eV_of_the_valence_band_top_percent": {"O 2p": 87, "Ag 4d": 8, "Ca 3d": 1, "Ta 5d": 1, "the rest": 3}, "shares_within_0.3_eV_of_the_conduction_band_bottom_percent": {"O 2p": 58, "Ag 4d": 31, "Ca 3d": 2, "Ta 5d": 2, "the rest": 7}, "shares_of_the_highest_filled_state_percent": {"O 2p": 87, "Ag 4d": 10, "Ca 3d": 1, "the rest": 3}, "shares_of_the_lowest_empty_state_percent": {"O 2p": 55, "Ag 4d": 33, "Ca 3d": 3, "Ta 5d": 3, "the rest": 6}}, "structure": {"cell": {"a": 5.888, "b": 7.519, "c": 5.969, "beta": 102.72}, "sites": [["Ag", "2a", 0, 0, 0], ["Ca", "2e", 0.035, 0.25, 0.5519], ["Ca", "2e", 0.5262, 0.25, 0.0693], ["Ta", "2d", 0.5, 0, 0.5], ["O", "2e", 0.1097, 0.25, 0.9444], ["O", "2e", 0.3954, 0.25, 0.4539], ["O", "4f", 0.2343, 0.5498, 0.6338], ["O", "4f", 0.3291, 0.5455, 0.1725]], "relaxed_in": "r²SCAN", "starting_structure": "a calculated one from the Materials Project"}, "ground_state": {"method": "r²SCAN", "program": "our DFT code", "energy_above_hull_meV_per_atom": 63, "magnetic_order": "none"}, "run_times": {"this_property": ["Our DFT code, r²SCAN single point with density of states, 2 runs (20 atoms, 100 k-points, 800-point k-mesh for the density of states): 43 to 56 s each on 16 vCPUs (AMD EPYC).", "Of these, the runs added for the analysis of the shells (methods run: r²SCAN) used 11 vCPU-minutes.", "Of these, the runs added for the analysis of the band edges (methods run: r²SCAN) used 15 vCPU-minutes.", "A calculation may also rest on runs that weren't added for it."]}}